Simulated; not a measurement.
{"formula": "SrCuGa4", "space_group": "Cmcm", "property": "plasma frequency and Fermi velocity", "method": {"name": "r²SCAN", "program": "The DFT code and BoltzTraP2 26.3.1", "known_error": "In our tests on 28 metals, its plasma frequencies missed the measured ones by 13% in the median and were mostly too high, most of all in the magnets Fe and FeSn, at 1.7 and 2.6 times the measured."}, "notes": ["BoltzTraP2 interpolated the bands from 1122 irreducible k-points. The sums over the Fermi surface are at 300 K, without spin–orbit coupling. The plasma frequency is Drude's, unscreened. All electrons are taken to have one mean free path λ, which isn't calculated. Correlations that make electrons heavier are left out."], "values": {"plasma_frequency_eV": 5.33, "rms_fermi_velocity_1e5_m_per_s": 8.44, "resistivity_times_mean_free_path_1e-16_ohm_m2": 15.7, "lowest_plasma_frequency_eV": 4.91, "highest_plasma_frequency_eV": 5.87, "resistivity_times_mean_free_path_along_best_axis_1e-16_ohm_m2": 13.7, "resistivity_times_mean_free_path_along_worst_axis_1e-16_ohm_m2": 18.1}, "structure": {"cell": {"a": 4.228, "b": 15.878, "c": 6.803}, "sites": [["Sr", "4c", 0, 0.3807, 0.25], ["Cu", "4c", 0, 0.7245, 0.25], ["Ga", "4a", 0, 0, 0], ["Ga", "4c", 0, 0.5722, 0.25], ["Ga", "8f", 0, 0.1854, 0.0572]], "relaxed_in": "r²SCAN", "starting_structure": "a calculated one from the Alexandria database"}, "ground_state": {"method": "r²SCAN", "program": "dft", "energy_above_hull_meV_per_atom": 107, "magnetic_order": "none"}, "notes_on_the_results": {"notes": ["The plasma frequency is 5.87 eV along a, 5.16 along c and 4.91 along b, with a root mean square of 5.33. On their own k-mesh, these sums have 0.29 states per eV and atom at the Fermi level.", "The resistivity times λ is 13.7 × 10⁻¹⁶ Ω m² along a, 16.0 along c and 18.1 along b, with a harmonic mean of 15.7."]}, "run_times": {"this_property": ["r²SCAN single point with band energies, 7 runs (12 atoms, 200 k-points): from 13 s (bands at 80 k-points) to 46 s (bands at 1,122 k-points) on 16 vCPUs, summing to 3.2 min.", "BoltzTraP2, band interpolation and Boltzmann transport, 4 runs (12 atoms, 7 bands): from 7 s (80 irreducible k-points) to 14 s (1,122 irreducible k-points) on 4 vCPUs (Intel Xeon), summing to 43 s.", "Together these used 54 vCPU-minutes."]}}